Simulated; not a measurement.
{"title": "Ga dissolved in Os", "series": ["Ga in elemental metals, on the host's site", "Guests in Os, on the host's site"], "method": "Plane-wave PAW DFT in our DFT code, in a neutral periodic cell of the ideal crystal, of fixed size, at 0 K, with no zero-point energy or spin–orbit coupling. The learned potential PET-OMat-S 1.0 proposed starting structures, and gives none of the values. r²SCAN relaxed them with quicker settings: a 3×3×2 k-mesh, a smearing of 0.2 eV, coarser grids, larger cores for a host's late metals, and plane waves that fade out around 390 eV. r²SCAN's energies are single points at those structures, on a 6×6×5 mesh (interpolated from a coarser one) with that cutoff at 570 eV and a search for lower electronic and magnetic states, and are extrapolated from a smearing of 0.1 eV to none. PBEsol, RPBE and optB86b-vdW gave single points on the coarse mesh, with spin only where r²SCAN has moments and with those structures stretched to each one's own lattice, and take r²SCAN's correction for the mesh.", "definitions": "A solution energy is that of putting one guest atom in the crystal, and is positive where that costs energy. The guest comes from orthorhombic (α) Ga. A removed host atom joins the host. A relaxation volume is by how much the defect would swell the crystal at a fixed shape (which the bulk modulus also assumes), from the cell's pressure. The strain energy is roughly what that swelling would take off the solution energy, and hasn't been taken off. A route's highest saddle includes the making of any vacancy, and so is its activation energy in equilibrium, along its easiest direction. Routes and sites that aren't listed aren't compared, and may be lower.", "known_errors": "These solution energies haven't been checked against measurements. In metals, solutes' activation energies by vacancies were on average 6% off the measured ones, and their differences 74%. That misses our mark for the differences. In tests, a final mesh 1.6 times as dense moved 9 solution energies by 0.03 eV on average (0.9% of their size, and 0.06 eV at most). Cells of twice the size moved 15 solution energies by 0.05 eV on average (1.4% of their size, and 0.19 eV at most). VASP in our DFT code's place moved 9 solution energies by 0.01 eV on average (0.3% of their size, and 0.03 eV at most).", "host": {"name": "Os", "structure": "hexagonal close-packed", "space_group": "P6_3/mmc (194)", "r²SCAN lattice constants, Å": [2.738, 2.738, 4.318], "r²SCAN bulk modulus, GPa": 427, "supercell": "96 sites, at least 10.95 Å from their images"}, "sites": {"on the Os site": {"solution energy, eV": {"r²SCAN": 0.82, "PBEsol": 0.85, "RPBE": 0.87, "optB86b-vdW": 0.87}, "agreement": "r²SCAN, PBEsol, RPBE and optB86b-vdW put it from 0.82 to 0.87 eV, a spread of 6% of r²SCAN's value.", "in r²SCAN": {"guest's nearest atoms' distances, Å": {"Os": [2.7, 2.7, 2.7, 2.7, 2.7, 2.7, 2.76, 2.76, 2.77, 2.77, 2.77, 2.77]}, "guest's Bader charge, e": 0.66, "guest's Bader volume, Å³": 10.3, "guest's moment, μB": 0.0, "relaxation volume, Å³": 0.6, "those distances in the perfect crystal, Å": {"Os": [2.68, 2.68, 2.68, 2.68, 2.68, 2.68, 2.74, 2.74, 2.74, 2.74, 2.74, 2.74]}, "guest's distance from the site, Å": 0.0, "largest move of a host atom, Å": 0.03, "strain energy of the fixed cell, eV": 0.0, "atoms around the guest (x y z from it, Å)": "Os 1.37 -0.79 2.19; Os -1.37 -0.79 -2.19; Os 1.37 -0.79 -2.19; Os 0.00 1.59 2.19; Os 0.00 1.59 -2.19; Os -1.37 -0.79 2.19; Os 1.39 2.39 0.00; Os 1.38 -2.40 0.00; Os 2.76 0.01 0.00; Os -1.39 2.39 0.00; Os -2.77 0.01 0.00; Os -1.38 -2.40 0.00"}}}, "compared": {"each route's highest saddle over the guest on its lowest site, eV": {"by vacancies": {"r²SCAN": 5.79, "PBEsol": 6.03, "RPBE": 5.45, "optB86b-vdW": 5.73}}}, "run_times": ["r²SCAN relaxation of the perfect supercell, in our DFT code (96 atoms): 90 s on 16 vCPUs (AMD EPYC).", "r²SCAN single points at the full cutoff, on the fine mesh with a search for lower electronic states, and on the coarse mesh, in our DFT code (96 atoms): 1,762 s on 16 vCPUs (AMD EPYC).", "single points in PBEsol, RPBE, optB86b-vdW, in our DFT code (96 atoms): 238 s on 8 vCPUs (AMD EPYC).", "relaxations of a reference crystal or molecule in each functional, in our DFT code, 4 runs (2 to 8 atoms): 12 to 117 s each on 8 vCPUs (AMD EPYC, AMD EPYC 9755).", "a search for single sites' forms with the learned potential PET-OMat-S 1.0, which only proposes structures (96 atoms): 39 s on 4 vCPUs (AMD EPYC).", "r²SCAN relaxations of one site, in our DFT code (96 atoms): 149 s on 8 vCPUs (AMD EPYC 9755).", "r²SCAN single points at the full cutoff, on the fine mesh with a search for lower electronic states, and on the coarse mesh, in our DFT code (96 atoms): 56 s on one H100.", "single points in PBEsol, RPBE, optB86b-vdW, in our DFT code (96 atoms): 14 s on one H100."]}